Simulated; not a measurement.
{"formula": "Ca3In2Si3O12", "space_group": "Ia-3d", "property": "point defect", "of": {"defect": "Sn on In's site"}, "method": {"name": "r²SCAN supercell at one k-point, searched from several starting structures in PBEsol, corrected for its size, and set against HSE06's band edges", "program": "VASP 6.6.1, with our DFT code for the band edges and the permittivity, and pydefect 0.10.1 for the correction"}, "notes": ["Charges from +1 to −1 were calculated, in a supercell of 80 atoms whose images lie 10.7 Å apart. There, at one mean-value k-point, away from Γ, VASP relaxed ten defect structures with PBEsol, and then, with r²SCAN, the best at each charge that the defect held. A relaxation stops, often at its first step in the second functional, once it is predicted to gain under 4 meV more in the first or 8 meV in the second, and that gain is counted. One that runs out of steps may have up to 50 meV left. The size correction (after Kumagai and Oba) uses a static permittivity of 9.6.", "The remaining notes are on the crystal's structure and ground state.", "The gap in r²SCAN is typically 20 to 30% too narrow, by our tests."], "caution": "Some of these results are doubtful; see the notes after them.", "structure": {"cell": {"a": 12.331}, "sites": [["Ca", "24c", 0.125, 0, 0.25], ["In", "16a", 0, 0, 0], ["Si", "24d", 0.375, 0, 0.25], ["O", "96h", 0.0404, 0.0528, 0.6611]], "relaxed_in": "r²SCAN", "starting_structure": "a calculated one from the Materials Project"}, "values": {"host_band_gap_eV": 5.66, "stable_charges": null, "transition_levels": [{"charges": "+1/0", "above_valence_band_eV": null, "below_conduction_band_eV": null}, {"charges": "0/-1", "above_valence_band_eV": null, "below_conduction_band_eV": null}], "formation_energy_with_fermi_level_at_valence_band_top_eV": {"+1": -3.41, "0": null, "-1": 6.26}, "formation_energy_with_fermi_level_in_mid_gap_eV": -0.57, "growth_for_these_energies": {"favours_the_defect": "most", "chemical_potentials_from_elements_at_0_K_eV": {"Sn": 0.0, "In": -0.6}, "in_equilibrium_with": ["elemental Sn", "solid CaSiO₃ from the Materials Project", "solid CaSnSiO₅ from the Materials Project"]}, "unpaired_electrons": {"+1": 0, "0": 1, "-1": 0}}, "ground_state": {"method": "r²SCAN", "program": "our DFT code", "energy_above_hull_meV_per_atom": 0, "magnetic_order": "none"}, "notes_on_the_results": {"notes": ["Aligned by the mean electrostatic potential, HSE06's valence-band top lies 0.81 eV below r²SCAN's, and its conduction-band bottom 0.27 eV above r²SCAN's, whose gap is 4.59 eV with the supercell's settings. Unless it is said below, a deep level stays put while those edges move, so its depth changes by that edge's shift.", "The charges' crossing (+1/−1) lies 4.83 eV above the valence-band top.", "At a charge of +1, it has 6 O at 2.07 Å, where In had 6 O at 2.15 Å. At a charge of −1, it has 6 O at 2.37 Å, where In had 6 O at 2.15 Å. At a charge of 0 the defect has the localised electron. 43% of its orbital is on one Sn, with 47% in all on six O nearby. The Sn's 6 bonds to O, of 2.07 Å, lengthen by 0.14 Å.", "The following capture's numbers are only for information, and aren't settled, since the energy of one of its two charges isn't. At a charge of 0 the defect can capture a hole from the valence-band top, which frees 4.41 eV. The atoms then move, by 2.2 amu^½ Å in mass-weighted distance, and give 1.66 eV to phonons, so the emission peaks at 2.75 eV. Of that relaxation, 0.43 eV is the correction for the cell's size, mostly for the ions' polarisation beyond it. The motion and its forces are only those within the cell. By the forces that set off that motion, the phonons' mean energy is 72 meV, and so the Huang–Rhys factor is 23. That makes the band 0.81 eV wide at half its height in the cold, and 0.87 eV at 300 K. The two states' parabolas cross 1.1 eV up, which is the classical barrier to capture without light. Any error in HSE06's gap passes into these energies.", "At a charge of 0 the electron is loosely trapped. In our tests such ones came out up to 1.1 eV deeper than in HSE06, so that charge's energy and levels aren't settled.", "These numbers aren't settled, and are only for information. The charges that came out stable are +1, 0 and −1. With the Fermi level at the valence-band top, the formation energy came out at 1.00 eV at a charge of 0. A localised carrier's energy is from an orbital of the distorted cell without it, and moves with its band edge from r²SCAN to HSE06. Counted from the valence-band top, the runs put the level (+1/0) at 4.41 eV and the level (0/−1) at 5.26 eV.", "O₂ is taken as no richer than at 1000 K and 1 bar, and all else is at 0 K. With the Fermi level less than 3.41 eV above the valence-band top its energy is below zero, so it would form until it had pushed the Fermi level back.", "Only the nearest neighbours are listed, so longer bonds may be left out. HSE06 often makes so wide a gap too narrow, by a few tenths of an eV or, in the widest, by over 2 eV, so levels may lie further from one edge or both than is given, and one just inside the true gap may be missed. The edges' error also passes into the formation energies of charged states, and of those with a shallow or localised carrier."], "on_the_method": {"known_error": "Twenty donors' levels were 0.15 eV from measured ones on average, but the seven deeper than 0.1 eV were 0.4 off and the worst 1.4; formation energies were 0.5 eV off for Schottky and Frenkel pairs, nearly all in halides, and a like calculation of neutral oxygen vacancies was 0.8 eV off."}}, "run_times": {"this_property": ["Our DFT code, r²SCAN single point (80 atoms, 3×3×3 k-mesh): 11 s on 16 vCPUs (AMD EPYC).", "Our DFT code, HSE06 single point (80 atoms, 2×2×2 k-mesh): 2.9 min on 32 vCPUs (AMD EPYC).", "Our DFT code, r²SCAN single point with band energies (80 atoms, 3×3×3 k-mesh, bands at 4 k-points): 12 s on 16 vCPUs (AMD EPYC).", "Our DFT code, r²SCAN DFPT Γ-point phonons, permittivity and Born charges with their ground state (80 atoms, 3×3×3 k-mesh, further k-points of its own for the field's response): 5.4 min on 16 vCPUs (AMD EPYC).", "pydefect, finite-size charge corrections, 14 runs: 2 to 3 s each on 4 vCPUs (AMD EPYC), summing to 30 s.", "Its runs, timed or not, include those on the perfect crystal, and any on an element, but not those behind its hull of competing phases."]}}